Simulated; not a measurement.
{"formula": "C3H9SBr", "space_group": "P2_1/m", "property": "relaxed structure and formation energy", "method": {"name": "r²SCAN+rVV10", "program": "dft", "known_error": "On molecular and organic crystals with hydrogen in our tests, none with a Hubbard U, it put 14 formation energies 0.1 eV per atom below their measured enthalpies, and made volumes 5% too small, on average. Its competing phases and elements may have used any of our builds. Put on one zero, their energies agreed within 0.13 meV per atom in nine of ten, but about one magnetic run in fifty ended in another state."}, "notes": ["The hull is built from a list of measured and predicted phases of these elements, in the same method. Most of those were relaxed by a learned potential and then loosely by DFT, which in a few left the potential's cell as it was.", "The formation energy leaves out zero-point energy, which matters with so much hydrogen.", "The cohesive energy is relative to free atoms, and not to free molecules.", "A label such as C1 counts that element's sites, in the structure's order.", "The formation energy is relative to graphite, H₂ molecules, orthorhombic S₈ and solid Br₂.", "Our list of phases has no other structure of this formula, so none was compared.", "In a crystal of molecules, the gap in r²SCAN+rVV10 was typically 35 to 45% narrower than by G₀W₀ in our tests."], "structure": {"cell": {"a": 5.593, "b": 7.552, "c": 6.85, "beta": 87.28}, "sites": [["C", "2e", 0.2048, 0.25, 0.3694], ["C", "4f", 0.1758, 0.5668, 0.7763], ["H", "2e", 0.0921, 0.25, 0.5037], ["H", "4f", 0.0643, 0.0519, 0.7823], ["H", "4f", 0.3143, 0.1307, 0.3574], ["H", "4f", 0.2572, 0.5874, 0.6301], ["H", "4f", 0.3088, 0.5624, 0.8873], ["S", "2e", 1.0171, 0.25, 0.1648], ["Br", "2e", 0.6499, 0.25, 0.7435]], "relaxed_in": "r²SCAN+rVV10", "before_relaxation": {"source": "a measured one from the Crystallography Open Database", "space_group": "P2_1/m", "cell": {"a": 5.766, "b": 7.46, "c": 7.267, "beta": 92.45}, "sites": [["C", "2e", 0.166, 0.25, 0.3812], ["C", "4f", 0.1982, 0.5648, 0.7911], ["H", "2e", 0.0633, 0.25, 0.486], ["H", "4f", 0.114, 0.0431, 0.7867], ["H", "4f", 0.2594, 0.1471, 0.3892], ["H", "4f", 0.2689, 0.5802, 0.6717], ["H", "4f", 0.3184, 0.5612, 0.8823], ["S", "2e", 0.9898, 0.25, 0.1731], ["Br", "2e", 0.6686, 0.25, 0.7274]]}}, "values": {"formation_energy_eV_per_atom": -0.223, "energy_above_hull_meV_per_atom": 6, "cohesive_energy_eV_per_atom": 3.7, "band_gap_eV": 4.58, "gap_is_direct": false, "least_direct_gap_eV": 4.64, "density_g_per_cm3": 1.81, "volume_Å3_per_atom": 10.32, "magnetic_order": "none", "dimensions_of_bonding": 0, "is_polar": false, "nearest_neighbours_Å": {"C–H": 1.09, "C–S": 1.79, "H–Br": 2.78}, "neighbours": {"C1 and C2": "3 H at 1.09 Å and 1 S at 1.79 Å", "H1, H2, H3, H4 and H5": "1 C at 1.09 Å", "S": "3 C at 1.79 Å", "Br": "7 H at 2.78 to 2.92 Å"}, "lowest_mixture_of_other_formulas": [{"formula": "CH4", "space_group": "I-43m", "share_of_atoms": 0.536, "formation_energy_eV_per_atom": -0.258, "structure_is_from": "the Materials Project"}, {"formula": "H3SBr", "space_group": "R3m", "share_of_atoms": 0.357, "formation_energy_eV_per_atom": -0.253, "structure_is_from": "OQMD"}, {"formula": "C", "share_of_atoms": 0.107}], "energy_above_that_mixture_meV_per_atom": 6}, "measured": ["Measured at 293 K: a = 5.766 Å, b = 7.460 Å, c = 7.267 Å and β = 92.45° (Svensson and Kloo, Acta Crystallographica C, 1996; COD 2005445). The relaxed volume is 7.5% smaller. In the measured cell, the relaxed fractional coordinates put every atom but H within 0.25 Å of its measured place, and every H within 0.42 Å. A measured place of H is often rough, above all where it was found with X-rays, which hardly see H and put it too near the atom that it is bonded to.", "Measured: volume 11.15 Å³/atom (293 K, diffraction)."], "notes_on_the_results": {"notes": ["DFT reaches this structure both by itself and after a learned potential has taken the relaxation's first steps. No distortion of lower symmetry was looked for, except any that an order of spins or orbitals brings, so the crystal may be unstable against one.", "Its volume ends 7% smaller than in the measured structure from which it began. The calculation leaves out thermal and zero-point expansion.", "The strongest bonds, judged by their lengths, form separate C₃H₉S groups and single Br atoms, and the shortest contact between those is H–H at 2.42 Å. That joins two of one kind of part, and not parts of different kinds. Between atoms other than H it is C–Br at 3.57 Å.", "No moments survive from a start with parallel spins.", "The band gap is indirect, from a point near k = (0.5, 0.35, 0) to the zone-boundary point k = (0, 0, 0.5). The least direct gap lies at the zone-boundary point k = (0, 0, 0.5). Here k is in the reciprocal axes of the conventional cell."]}, "run_times": {"relaxation_and_ground_state": ["The learned potential PET-MAD, first guess at the structure, which DFT may not use (28 atoms): 13 s on 4 vCPUs (AMD EPYC).", "r²SCAN+rVV10 single point, 2 runs (28 atoms, 36 k-points, spin-polarised): 6 to 8 s each on 16 vCPUs (AMD EPYC).", "r²SCAN+rVV10 relaxation, 5 runs (28 atoms): from 5 s (36 k-points, 2 steps) to 16 s (36 k-points, 13 steps) on 16 vCPUs (AMD EPYC), summing to 54 s.", "r²SCAN+rVV10 single point with band energies, 2 runs (28 atoms, 36 k-points): 7 s (bands at 31 k-points) and 9 s (bands at 100 k-points) on 16 vCPUs (AMD EPYC).", "Together these used 23 vCPU-minutes."]}}